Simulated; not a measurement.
{"formula": "RhI3", "space_group": "R-3", "property": "spin–orbit splittings at the band edges", "method": {"name": "r²SCAN with spin–orbit coupling", "program": "dft", "known_error": "In our tests on 11 semiconductors with no atom heavier than tellurium, r²SCAN's split-off energies were typically 5% under the measured ones (in Carrier and Wei, arXiv:cond-mat/0403409), while its gaps are usually too narrow, and its spin splittings have had only one test against measurement (Sakano et al., arXiv:1205.3005)."}, "notes": ["The bands, and so the gap, were made self-consistent with spin–orbit coupling, with no atom moved.", "The crystal has an inversion, which with time reversal keeps every level twofold, so no band's spins are split.", "Coordinates of k are in the reciprocal axes of the conventional cell.", "The remaining notes are on the crystal's structure and ground state.", "In our tests on compounds of Rh, Ir, Pd, Pt or Au with oxygen or a halogen, the gap in r²SCAN+rVV10 was typically 30 to 50% narrower than HSE06's, which may itself be too wide.", "With spin–orbit coupling a gap in r²SCAN+rVV10 is usually too narrow, so it needn't be nearer the real one than the gap without."], "values": {"r²SCAN_gap_without_the_coupling_eV": 1.23, "r²SCAN_gap_with_the_coupling_eV": 1.05, "valence_top_at": "near k = (0.13, 0.11, 0.43)", "conduction_bottom_at": "zone-boundary point k = (0, 0, 1.5)", "valence_spin_splitting_meV": 0, "valence_spin_splitting_coefficient_α_eV_Å": 0, "conduction_spin_splitting_meV": 0, "conduction_spin_splitting_coefficient_α_eV_Å": 0}, "measured": ["Measured on RhI3 (C2/m): optical gap 1.2 eV (powder)."], "structure": {"cell": {"a": 6.802, "c": 19.453}, "sites": [["Rh", "6c", 0, 0, 0.166], ["I", "18f", 0.0024, 0.3531, 0.4225]], "relaxed_in": "r²SCAN+rVV10", "starting_structure": "a calculated one from the Alexandria database"}, "ground_state": {"method": "r²SCAN+rVV10", "program": "dft", "energy_above_hull_meV_per_atom": 0, "magnetic_order": "none"}, "notes_on_the_results": {"notes": ["Without the coupling, neither edge is a threefold level that lies clear of the other bands, so no split-off energy is given."]}, "run_times": {"this_property": ["r²SCAN single point, 2 runs (8 atoms): 8 s (50 k-points) and 40 s (196 k-points) on 4 vCPUs (Intel Xeon).", "r²SCAN single point with band energies, 2 runs (8 atoms, 50 k-points): 15 s (bands at 26 k-points) and 16 s (bands at 41 k-points) on 4 vCPUs (Intel Xeon).", "r²SCAN+SOC single point with band energies (8 atoms, 50 k-points, with a search for the band edges over many further k-points): 10 s on 16 vCPUs (Intel Xeon).", "Together these used 7.9 vCPU-minutes."]}}